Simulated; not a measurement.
{"formula": "Co4B2S6O25", "space_group": "P-1", "property": "orbital make-up of the electronic states", "method": {"name": "r²SCAN+U (U = 2.3 eV on Co), with Löwdin's projections of the states", "program": "our DFT code", "known_error": "In our tests on eleven compounds of Cr to Ni, VASP's U, which acts on other orbitals than our DFT code's, gave the d states 1 to 9 points more of the valence edge, in one made the lowest empty state another band's, and moved the d states' centre up by up to 0.4 eV and the anion's p down by up to 0.6 in the five where those were compared, while another choice of orbitals often changes a share by 10 to 60% of itself."}, "notes": ["Our DFT code projects the states on free atoms' orbitals, made orthogonal by Löwdin's method, and our own script averages over energy, so counts and shares are approximate.", "A shell's centre is the mean energy of the middle 80% of its filled states, over all its element's atoms, and its marks are the means around their 10% and 90% points. Its count includes its share of the bonds, so a formally empty shell has one too.", "Energies are from the valence-band top, and states are counted down to −12 eV. A shell may have gaps between its marks, so its centre is a mean and needn't be a level. Weight in a distant band can pull a mark far out, and the centre too.", "The U lowers the filled states of the shell that it acts on and raises the empty ones, so these figures depend on its size.", "The shares of the highest filled and the lowest empty state are means over any states that are degenerate with them. Those within 0.3 eV can differ, since a flatter band nearby can outweigh that state.", "The rest of the states lies in shells that aren't named, such as most elements' outer s, or in no orbital, as between the atoms. Most metals' empty p shells aren't projected on, so their neighbours' counts and shares take in part of that weight.", "The remaining notes are on the crystal's structure and ground state.", "The crystal's structure is within 0.1 Å of space group P-3.", "In our tests on oxides, the gap in r²SCAN with a U missed measured ones by 0.5 eV on average, and was about as often too wide as too narrow.", "r²SCAN+U can choose the wrong magnetic order, or give one to a crystal that really has none.", "With a U, an order of the d orbitals can distort a crystal far more than it really does."], "caution": "Some of these results are doubtful; see the notes after them.", "values": {"filled_shells": {"Co 3d": {"electrons_per_atom": 7.2, "centre_eV": -2.33, "lower_mark_eV": -5.3, "upper_mark_eV": -0.2}, "B 2p": {"electrons_per_atom": 1.2, "centre_eV": -7.67, "lower_mark_eV": -10.6, "upper_mark_eV": -3.2}, "S 3p": {"electrons_per_atom": 1.2, "centre_eV": -6.99, "lower_mark_eV": -8.9, "upper_mark_eV": -3.6}, "O 2p": {"electrons_per_atom": 4.9, "centre_eV": -3.72, "lower_mark_eV": -8.3, "upper_mark_eV": -0.9}}, "shares_within_0.3_eV_of_the_valence_band_top_percent": {"Co 3d": 67, "O 2p": 31, "the rest": 1}, "shares_within_0.3_eV_of_the_conduction_band_bottom_percent": {"Co 3d": 95, "O 2p": 3, "S 3p": 1, "the rest": 1}, "shares_of_the_highest_filled_state_percent": {"Co 3d": 62, "O 2p": 37, "the rest": 1}, "shares_of_the_lowest_empty_state_percent": {"Co 3d": 95, "O 2p": 2, "S 3p": 1, "the rest": 2}}, "structure": {"cell": {"a": 7.583, "b": 7.963, "c": 8.014, "alpha": 60.22, "beta": 89.96, "gamma": 89.93}, "sites": [["Co", "2i", 0.0493, 0.6663, 0.6654], ["Co", "2i", 0.4459, 0.6665, 0.6652], ["B", "2i", 0.1779, 0.9993, 0.9997], ["S", "2i", 0.2514, 0.0421, 0.3087], ["S", "2i", 0.2514, 0.3081, 0.6486], ["S", "2i", 0.2511, 0.6458, 0.0411], ["O", "1a", 0, 0, 0], ["O", "2i", 0.0902, 0.5785, 0.1552], ["O", "2i", 0.0911, 0.1577, 0.2618], ["O", "2i", 0.0908, 0.2601, 0.5814], ["O", "2i", 0.2478, 0.5142, 0.6015], ["O", "2i", 0.248, 0.6001, 0.882], ["O", "2i", 0.2478, 0.8813, 0.5123], ["O", "2i", 0.2591, 0.1927, 0.8658], ["O", "2i", 0.2586, 0.8645, 0.9404], ["O", "2i", 0.2596, 0.9405, 0.1917], ["O", "2i", 0.4114, 0.155, 0.2712], ["O", "2i", 0.4123, 0.2693, 0.575], ["O", "2i", 0.4117, 0.5718, 0.1532]], "relaxed_in": "r²SCAN+U (U = 2.3 eV on Co)", "starting_structure": "a calculated one from the Open Quantum Materials Database"}, "ground_state": {"method": "r²SCAN+U", "program": "our DFT code", "energy_above_hull_meV_per_atom": 0, "magnetic_order": "ferrimagnetic"}, "notes_on_the_results": {"notes": ["What a shell has below the lowest energy that is counted, as in the 2s bands of N, O and F, is left out, so its count can be short. That limit may run through a band here, so the marks and centres of B 2p may depend on it.", "The remaining notes are on the crystal's structure and ground state.", "The crystal's relaxation began in space group P-3 with 37 atoms in the primitive cell, and didn't keep that symmetry.", "Its opposed Co moments are equal, as in an antiferromagnet, and it counts as ferrimagnetic only because no symmetry relates their sites.", "The electrons with a U may settle in several states, and this is the lowest that a search found in this cell."]}, "run_times": {"this_property": ["Our DFT code, r²SCAN+U single point with density of states (37 atoms, 4×4×4 k-mesh, 8×8×8 k-mesh for the density of states, spin-polarised): 5.0 min on 16 vCPUs (AMD EPYC)."]}}